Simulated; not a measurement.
{"formula": "LiSbO3", "space_group": "Pnna", "property": "spin–orbit splittings at the band edges", "method": {"name": "r²SCAN with spin–orbit coupling", "program": "dft", "known_error": "In our tests on 11 semiconductors with no atom heavier than tellurium, r²SCAN's split-off energies were typically 5% under the measured ones (in Carrier and Wei, arXiv:cond-mat/0403409), while its gaps are usually too narrow, and its spin splittings have had only one test against measurement (Sakano et al., arXiv:1205.3005)."}, "notes": ["The bands, and so the gap, were made self-consistent with spin–orbit coupling, with no atom moved.", "The crystal has an inversion, which with time reversal keeps every level twofold, so no band's spins are split.", "The remaining notes are on the crystal's structure and ground state.", "The gap in r²SCAN is typically 20 to 30% too narrow, by our tests."], "structure": {"cell": {"a": 5.197, "b": 4.892, "c": 8.522}, "sites": [["Li", "4c", 0.25, 0, 0.1919], ["Sb", "4c", 0.25, 0, 0.5948], ["O", "4d", 0.5915, 0.25, 0.25], ["O", "8e", 0.0752, 0.2071, 0.4192]], "relaxed_in": "r²SCAN", "starting_structure": "a measured one from the Crystallography Open Database"}, "values": {"r²SCAN_gap_without_the_coupling_eV": 3.18, "r²SCAN_gap_with_the_coupling_eV": 3.19, "valence_top_at": "Γ", "conduction_bottom_at": "Γ", "valence_spin_splitting_meV": 0, "valence_spin_splitting_coefficient_α_eV_Å": 0, "conduction_spin_splitting_meV": 0, "conduction_spin_splitting_coefficient_α_eV_Å": 0}, "ground_state": {"method": "r²SCAN", "program": "dft", "energy_above_hull_meV_per_atom": 0, "magnetic_order": "none"}, "notes_on_the_results": {"notes": ["Without the coupling, neither edge is a threefold level that lies clear of the other bands, so no split-off energy is given."]}, "run_times": {"this_property": ["r²SCAN+SOC single point with band energies (20 atoms, 48 k-points, with a search for the band edges over many further k-points): 11 s on 16 vCPUs (AMD EPYC)."]}}